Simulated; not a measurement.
{"formula": "CuZn2SnSe4", "space_group": "I-42m", "property": "electric field gradients and quadrupole couplings", "method": {"name": "r²SCAN+rVV10", "program": "dft", "known_error": "In our tests on 74 crystals, 83 quadrupole couplings of various elements lay typically 10% from the measured ones, and within 25% four times in five, though small ones can be far off."}, "notes": ["The gradients are for atoms at rest. Vzz is the tensor's principal value of largest size. A coupling is the size of eQVzz/h, for the isotope's tabulated quadrupole moment Q (Stone, IAEA, INDC(NDS)-0833, 2021).", "Spin–orbit coupling is left out, which can move the gradients at and beside Sn. In our tests it moved some heavy elements' by next to nothing, and Bi's in Bi₂Se₃ by over half."], "caution": "Some of these results are doubtful; see the notes after them.", "structure": {"cell": {"a": 5.761, "c": 11.641}, "sites": [["Cu", "2a", 0, 0, 0], ["Zn", "4d", 0, 0.5, 0.25], ["Sn", "2b", 0, 0, 0.5], ["Se", "8i", 0.2237, 0.2237, 0.1322]], "relaxed_in": "r²SCAN+rVV10", "starting_structure": "a calculated one from the Alexandria database"}, "values": {"sites": {"Cu": {"Vzz_1e21_V_per_m2": -0.48, "asymmetry": 0.0, "Vzz_axis": "along c", "isotope": "63Cu", "quadrupole_coupling_size_MHz": 2.54, "highest_NQR_line_MHz": 1.27}, "Zn": {"Vzz_1e21_V_per_m2": 0.95, "asymmetry": 0.0, "isotope": "67Zn", "quadrupole_coupling_size_MHz": 2.81, "highest_NQR_line_MHz": 0.844}, "Sn": {"Vzz_1e21_V_per_m2": -2.48, "asymmetry": 0.0}, "Se": {"Vzz_1e21_V_per_m2": 10.5, "asymmetry": 0.77}}}, "ground_state": {"method": "r²SCAN+rVV10", "program": "dft", "energy_above_hull_meV_per_atom": 106, "magnetic_order": "none"}, "notes_on_the_results": {"notes": ["By Löwdin's projections, Cu's d orbitals hold 9.81 electrons, and dxy + dx²−y² − (dxz + dyz)/2 − dz² is +0.04, with z along the axis of Vzz. These counts move charge from anions to cations, so they compare only between sites with like neighbours, and to about 0.03 electron. A positive imbalance makes Vzz more positive, but uneven p orbitals, which aren't counted, often outweigh it.", "At Zn, Sn and Se, a coarser mesh of k-points may change the gradient by up to a quarter, or by 0.04 × 10²¹ V/m² where it is small."]}, "run_times": {"this_property": ["r²SCAN+rVV10 single point with electric field gradients, 2 runs (8 atoms): 13 s (972 k-points) and 35 s (2,025 k-points) on 16 vCPUs.", "r²SCAN+rVV10 single point (8 atoms, 432 k-points): 81 s on 4 vCPUs (Intel Xeon).", "Together these used 18 vCPU-minutes."]}}